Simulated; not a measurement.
{"formula": "Pb2CuNpS5", "space_group": "Cmc2_1", "property": "effective masses", "method": {"name": "r²SCAN without spin–orbit coupling or phonons, as the bare bands' conductivity masses, averaged over each edge's carriers at 300 K", "program": "The DFT code and BoltzTraP2 26.3.1", "known_error": "We have no test on magnets or on bands as narrow as its electrons', whose masses depend strongly on the functional, and whose real carriers often hop as small polarons."}, "notes": ["A carrier's mass is the harmonic mean over directions.", "The distance to the next band is the least at one k-point, among the states within 0.1 eV of the edge.", "A density-of-states mass is that of one band with both spins which would hold as many carriers.", "The moments are held in their order, which a real crystal may have lost at 300 K. Another order, even of nearly the same energy, can halve or double a heavy mass.", "In reality an actinide's 5f bands are much changed by spin–orbit coupling and by correlation, which are left out, so the figures for any edge that is made of them are only a rough guide.", "Coordinates of k are in the reciprocal axes of the conventional cell.", "The remaining notes are on the crystal's structure and ground state.", "A partly filled 5f shell has several states in r²SCAN, and a calculation can end in one that is up to 0.1 eV per atom above the lowest, with another gap and another ranking of the magnetic orders.", "The ground state's moments on neptunium are the spins alone, without the orbital moments that spin–orbit coupling brings. The real moments on neptunium, and their order, may be quite different, or they may vanish.", "r²SCAN puts the filled 5f levels of neptunium too high and the empty ones too low, so the real gap may be much wider than r²SCAN's.", "r²SCAN can choose the wrong magnetic order, or give one to a crystal that really has none."], "caution": "Some of these results are doubtful; see the notes after them.", "values": {"electron_mass_mₑ": 3.2, "electron_masses_by_direction_mₑ": {"along b": 2.0, "along a": 2.7, "along c": 22}, "electron_density_of_states_mass_mₑ": 4.1, "effective_density_of_conduction_states_at_300_K_per_cm3": 2.1e+20, "conduction_bottom_at": "zone-boundary point k = (0.5, 0.5, 0)", "distance_to_the_next_conduction_band_of_its_spin_eV": 0.0, "distance_to_the_conduction_bottom_of_the_other_spin_eV": 1.07, "hole_mass_mₑ": 1.4, "hole_masses_by_direction_mₑ": {"along a": 1.0, "along c": 1.3, "along b": 2.2}, "hole_density_of_states_mass_mₑ": 1.4, "effective_density_of_valence_states_at_300_K_per_cm3": 4e+19, "valence_top_at": "zone-boundary point k = (0, 1, 0)", "distance_to_the_next_valence_band_of_its_spin_eV": 0.04, "distance_to_the_valence_top_of_the_other_spin_eV": 0.02}, "structure": {"cell": {"a": 3.959, "b": 16.921, "c": 12.682}, "sites": [["Pb", "4a", 0, 0.0857, 0], ["Pb", "4a", 0, 0.1251, 0.3397], ["Cu", "4a", 0, 0.4345, 0.2382], ["Np", "4a", 0, 0.2007, 0.6424], ["S", "4a", 0, 0.0477, 0.6443], ["S", "4a", 0, 0.2903, 1.0021], ["S", "4a", 0, 0.3037, 0.2833], ["S", "4a", 0, 0.3543, 0.6646], ["S", "4a", 0, 0.4963, 0.8913]], "relaxed_in": "r²SCAN", "starting_structure": "a calculated one from the Alexandria database"}, "ground_state": {"method": "r²SCAN", "program": "dft", "energy_above_hull_meV_per_atom": 49, "magnetic_order": "ferromagnetic", "kind_of_order_is_decided_in_this_method": false}, "notes_on_the_results": {"notes": ["The gap of these bands, 0.28 eV, is well under HSE06's, 0.47, so their edges may be other states than the real ones, or have other shapes.", "The remaining notes are on the crystal's structure and ground state.", "The magnetic order is undecided, since the lowest states are too close to rank with confidence.", "The magnetic order is in doubt, since the runs that ranked the orders may have filled the orbitals differently."]}, "run_times": {"this_property": ["r²SCAN single point with band energies, 6 runs (18 atoms, 240 k-points, spin-polarised): from 7.7 min (bands at 45 k-points) to 14 min (bands at 34 k-points) on 16 vCPUs (Intel Xeon), summing to 70 min.", "BoltzTraP2, band interpolation and Boltzmann transport (18 atoms, 19 bands, 490 irreducible k-points): 16 s on 4 vCPUs (AMD EPYC).", "Together these used 19 vCPU-hours."]}}